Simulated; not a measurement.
{"formula": "KSrAs", "space_group": "Pnma", "property": "refractive index and optical absorption", "method": {"name": "r²SCAN+rVV10 by independent particles, moved to HSE06's gap, without excitons, local fields, phonons or spin–orbit coupling", "program": "dft", "known_error": "In our tests on 54 crystals with direct gaps over 1.2 eV, it missed the refractive index measured below the gap by 3% on average, while Abbe numbers were about a quarter too high, and absorption near the edge was often only half the measured."}, "notes": ["The onsets share the error of HSE06's gap. In our tests on 150 semiconductors to which it gave 1 to 4 eV, HSE06 missed the measured gap by 0.3 eV on average, and was up to about 1 eV too narrow in ionic ones.", "The remaining notes are on the crystal's structure and ground state.", "The gap in r²SCAN+rVV10 is typically 20 to 30% too narrow, by our tests."], "caution": "Some of these results are doubtful; see the notes after them.", "values": {"refractive_index_at_long_wavelengths": 2.44, "electronic_permittivity": 5.97, "refractive_index_at_589_nm": 2.85, "refractive_index_at_589_nm_by_polarisation": {"along a": 3.01, "along b": 2.77, "along c": 2.77}, "birefringence_at_long_wavelengths": 0.05, "birefringence_at_589_nm": 0.241, "abbe_number": null, "onset_of_direct_absorption_at_1_per_μm_eV": 2.16, "onset_above_band_gap_eV": 0.2, "onset_of_direct_absorption_at_10_per_μm_eV": 2.9, "direct_absorption_at_589_nm_per_μm": 0.45, "efficiency_of_an_ideal_solar_cell_0.5_μm_thick_by_direct_absorption_percent": 17.2}, "structure": {"cell": {"a": 8.516, "b": 5.184, "c": 9.069}, "sites": [["K", "4c", 0.0139, 0.25, 0.1745], ["Sr", "4c", 0.1538, 0.25, 0.5854], ["As", "4c", 0.2866, 0.25, 0.9031]], "relaxed_in": "r²SCAN+rVV10", "starting_structure": "a calculated one from the Open Quantum Materials Database"}, "ground_state": {"method": "r²SCAN+rVV10", "program": "dft", "energy_above_hull_meV_per_atom": 0, "magnetic_order": "none"}, "notes_on_the_results": {"notes": ["Every transition is moved up by 0.23 eV, which makes the least direct gap 1.96 eV, as in HSE06. That is also its band gap.", "The transition across r²SCAN+rVV10's least direct gap, at Γ, is forbidden or nearly so: its Kane energy 2|p|²/m is under 0.01 eV. The first transition at that point whose mean Kane energy is 1 eV or more lies 0.12 eV higher.", "Some polarisation reaches 1 per μm at 2.10 eV, and at 2.47 eV all of them do, a spread of 0.37 eV. By axis, it is first reached at 2.10 eV along a, 2.31 eV along b and 2.47 eV along c.", "Up to 9 eV, the mean ε₂, smoothed by 0.1 eV, has a peak of 12 at 3.7 eV.", "Light of 589 nm lies above the direct gap, so the index there is the real part of a complex one, which we haven't tested and which can change fast with the wavelength. The mean index rises by 0.3605 from 656 to 486 nm, for an Abbe number of 5.2, which doesn't count, since the crystal absorbs at or near those wavelengths.", "Sunlight (AM1.5G) offers 15.4 mA/cm² above the band gap of 1.96 eV, of which a film 500 nm thick on a mirror, with no reflection at its front, absorbs 11.3. With only the radiative loss of a perfect absorber with that gap, a film's efficiency would be 17.2%.", "The remaining notes are on the crystal's structure and ground state.", "Only estimates put some other structures of this formula higher, so one may still be lower. They rest partly on stored DFT results in the DFT code's r²SCAN and the DFT code's r²SCAN+rVV10, shifted by a fit to the scale of the DFT code's r²SCAN+rVV10, and partly on a structure that a learned potential relaxed, and DFT didn't."]}, "run_times": {"this_property": ["HSE06 single point with band energies (12 atoms, 45 k-points, bands at 8 k-points): 29 s on 16 vCPUs (AMD EPYC).", "r²SCAN+rVV10 single point with independent-particle optics (12 atoms, 54 k-points, 157 bands, k·p interpolation between the k-points): 79 s on 4 vCPUs (AMD EPYC).", "r²SCAN+rVV10 single point with independent-particle optics (12 atoms, 54 k-points, 1 k-point for the optics, 45 empty bands): 38 s on 4 vCPUs (AMD EPYC).", "Together these used 16 vCPU-minutes."]}}